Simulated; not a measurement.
{"formula": "Ti11Ni4", "space_group": "P4_2/mnm", "property": "relaxed structure and formation energy", "method": {"name": "r²SCAN", "program": "dft", "known_error": "On alloys and other crystals with few anions or none in our tests, it missed measured formation enthalpies by 0.05 eV per atom and volumes by 1.5% on average. Its competing phases and elements may have used any of our builds. Put on one zero, their energies agreed within 0.13 meV per atom in nine of ten, but about one magnetic run in fifty ended in another state."}, "notes": ["A learned potential took the relaxation's first steps, and DFT finished it. No distortion of lower symmetry was looked for, except any that an order of spins or orbitals brings, so the crystal may be unstable against one.", "The hull is built from a list of measured and predicted phases of these elements, in the same method. Most of those were relaxed by a learned potential and then loosely by DFT, which in a few left the potential's cell as it was.", "In our tests the cohesive energies of 22 transition metals missed by 0.4 eV per atom on average, and a compound carries its elements' errors in proportion.", "The states at the Fermi level are averaged over about 0.1 eV.", "A label such as Ti1 counts that element's sites, in the structure's order.", "The formation energy is relative to ω-Ti (lower in r²SCAN than its usual form) and ferromagnetic fcc Ni.", "Our list of phases has no other structure of this formula, so none was compared."], "caution": "Some of these results are doubtful; see the notes after them.", "structure": {"cell": {"a": 9.46, "c": 4.961}, "sites": [["Ti", "2a", 0, 0, 0], ["Ti", "4f", 0.3961, 0.3961, 0], ["Ti", "8i", 0.1265, 0.4634, 0], ["Ti", "8j", 0.1926, 0.1926, 0.2602], ["Ni", "8i", 0.0606, 0.7436, 0]], "relaxed_in": "r²SCAN", "before_relaxation": {"source": "a calculated one from the Open Quantum Materials Database", "space_group": "P4_2/mnm", "cell": {"a": 9.489, "c": 4.9}, "sites": [["Ti", "2a", 0, 0, 0], ["Ti", "4f", 0.3948, 0.3948, 0], ["Ti", "8i", 0.1275, 0.4639, 0], ["Ti", "8j", 0.191, 0.191, 0.2589], ["Ni", "8i", 0.0616, 0.7431, 0]]}}, "values": {"formation_energy_eV_per_atom": -0.219, "energy_above_hull_meV_per_atom": 5, "cohesive_energy_eV_per_atom": 4.89, "band_gap_eV": 0.0, "states_at_fermi_level_per_eV_per_atom": 0.86, "unenhanced_sommerfeld_coefficient_mJ_per_K2_per_mol_of_atoms": 2.04, "density_g_per_cm3": 5.69, "volume_Å3_per_atom": 14.8, "magnetic_order": "antiferromagnetic", "kind_of_order_is_decided_in_this_method": false, "net_moment_μB_per_formula_unit": 0.0, "dimensions_of_bonding": 3, "is_polar": false, "nearest_neighbours_Å": {"Ti–Ti": 2.38, "Ti–Ni": 2.49}, "neighbours": {"Ti1": "4 Ni at 2.49 Å and 8 Ti (4 at 2.84 and 4 at 2.88 Å) [icosahedron]", "Ti2": "11 Ti at 2.63 to 3.16 Å and 4 Ni at 2.90 Å", "Ti3": "10 Ti at 2.49 to 3.04 Å and 4 Ni (1 at 2.64, 1 at 2.72 and 2 at 2.73 Å)", "Ti4": "10 Ti at 2.38 to 3.16 Å and 4 Ni (2 at 2.66 and 2 at 2.79 Å)", "Ni": "11 Ti at 2.49 to 2.90 Å and 1 Ni at 2.62 Å [icosahedron]"}, "lowest_mixture_of_other_formulas": [{"formula": "Ti2Ni", "space_group": "Fd-3m", "share_of_atoms": 0.8, "formation_energy_eV_per_atom": -0.28, "structure_is_from": "the Materials Project"}, {"formula": "Ti", "share_of_atoms": 0.2}], "energy_above_that_mixture_meV_per_atom": 5}, "notes_on_the_results": {"notes": ["The relaxed crystal is itself among the listed phases, one from OQMD.", "The magnetic order is undecided, since the lowest states are too close to rank with confidence. DFT often gives a metal weak moments that the real one lacks, so this one's may not be real."]}, "run_times": {"relaxation_and_ground_state": ["The learned potential PET-OMat, first guess at the structure, which DFT may not use (30 atoms): 11 s on 4 vCPUs (AMD EPYC).", "r²SCAN single point (30 atoms, 24 k-points, spin-polarised): 84 s on 4 vCPUs (Intel Xeon).", "r²SCAN single point, 52 runs: from 15 s (30 atoms, 108 k-points, light settings) to 5.9 min (30 atoms, 108 k-points, spin-polarised, light settings) on 16 vCPUs, summing to 92 min.", "r²SCAN relaxation (30 atoms, 80 k-points, spin-polarised, 5 steps): 67 s on 16 vCPUs (Intel Xeon).", "r²SCAN single point, 6 runs (spin-polarised, light settings): from 7.8 min (60 atoms, 54 k-points) to 17 min (30 atoms, 108 k-points) on 16 vCPUs (Intel Xeon), summing to 76 min.", "r²SCAN single point with band energies (30 atoms, 192 k-points, bands at 112 k-points, spin-polarised): 2.9 min on 16 vCPUs (Intel Xeon).", "Together these used 46 vCPU-hours."]}}